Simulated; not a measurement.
{"formula": "CdCr2Se4", "space_group": "Fd-3m", "property": "the gap in a hybrid made for molecules, with unscreened exchange at long range", "method": {"name": "a long-range corrected hybrid, starting from the crystal as relaxed in r²SCAN", "program": "dft", "settings": {"hybrid": "CAM-B3LYP"}, "run_in": "CAM-B3LYP", "as_run": ["The DFT code calculated the crystal as relaxed in r²SCAN, with no atom moved and in its magnetic order, in CAM-B3LYP, which has 19% exact exchange at short range and 65% at long range, with parameters fitted to molecules."], "in_general": "CAM-B3LYP (Yanai et al., 2004) and LC-ωPBE (Vydrov and Scuseria, 2006) lack a crystal's screening. Spin–orbit coupling and zero-point motion are left out. Allowing for those, in our tests CAM-B3LYP's gaps were 1 to 3 eV too wide in semiconductors and main-group oxides, and LC-ωPBE's 4 to 5, reaching 5 and 7 with partly filled d shells. CAM-B3LYP was within about 1 eV in alkali halides and alkaline-earth fluorides. The DFT code gives the levels and the moments. Our own scripts find the band edges, taking levels between the k-mesh's points from a like hybrid of shorter range."}, "notes": ["The DFT code calculated the crystal as relaxed in r²SCAN, with no atom moved and in its magnetic order, in CAM-B3LYP, which has 19% exact exchange at short range and 65% at long range, with parameters fitted to molecules."], "values": {"band_gap_by_CAM-B3LYP_in_eV": 3.81}, "structure": {"origin_choice": 2, "cell": {"a": 10.81}, "sites": [["Cd", "8a", 0.125, 0.125, 0.125], ["Cr", "16d", 0.5, 0.5, 0.5], ["Se", "32e", 0.2646, 0.2646, 0.2646]], "relaxed_in": "r²SCAN", "starting_structure": "a measured one from the Crystallography Open Database"}, "notes_on_the_results": {"notes": ["Band gap (CAM-B3LYP): 3.81 eV, indirect, from Γ to a point near k = (0.86, 0, 0). Both edges belong to the majority spin. The least direct gap within one spin is 4.15 eV, at Γ. r²SCAN's own gap is 0.88 eV, and its least direct gap within one spin is 1.08 eV. Here k is in the reciprocal axes of the conventional cell.", "Moments in CAM-B3LYP: Cr 3.00 (2.96 before) μB, with a net moment of 6.00 μB per formula unit."]}, "run_times": {"this_calculation": ["CAM-B3LYP single point (14 atoms, 3×3×3 k-mesh, spin-polarised): 3.6 min on 16 vCPUs (Intel Xeon).", "The DFT code, double-range-separated hybrid single point with band energies (14 atoms, 3×3×3 k-mesh, bands at 4 k-points, spin-polarised): 2.3 min on 16 vCPUs (Intel Xeon).", "Together these used 93 vCPU-minutes."]}}